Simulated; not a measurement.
{"formula": "IrPtZn6", "space_group": "Fmmm", "property": "Bader charges", "method": {"name": "r²SCAN, with Bader's analysis of the density", "program": "our DFT code", "known_error": "In our tests on over 100 crystals, our DFT code's and VASP's mean charges of an element differed by 0.01 e in the median, and by about 0.3 e at most, in perchlorates, where our DFT code's match a calculation with all the electrons."}, "notes": ["Sites are numbered by element in the order of the structure's list, and are given only where an element's atoms differ by 0.05 e or more.", "A Bader charge is not an oxidation state: in a salt it's usually smaller, and in an alloy it also counts how the atoms share the space.", "Our own script averages the atoms' charges, and gives any maximum of the density on a bond between two like atoms of a non-metal or metalloid to those atoms.", "Electrons between the atoms, as in an electride, count as an atom's unless the density has a maximum there.", "The values leave out spin–orbit coupling."], "values": {"mean_charges_e": {"Ir": -0.89, "Pt": -0.89, "Zn": 0.3}, "charges_of_unlike_sites_e": {"Zn1": 0.22, "Zn2": 0.34}, "mean_basin_volumes_Å3": {"Ir": 19.1, "Pt": 19.1, "Zn": 12.3}}, "structure": {"cell": {"a": 5.723, "b": 7.388, "c": 10.62}, "sites": [["Ir", "4a", 0, 0, 0], ["Pt", "4b", 0, 0, 0.5], ["Zn", "8i", 0, 0, 0.2473], ["Zn", "16j", 0.25, 0.25, 0.1215]], "relaxed_in": "r²SCAN", "starting_structure": "a calculated one from the Alexandria database"}, "ground_state": {"method": "r²SCAN", "program": "our DFT code", "energy_above_hull_meV_per_atom": 103, "magnetic_order": "none"}, "run_times": {"this_property": ["Our DFT code, r²SCAN single point with Bader charges (8 atoms, 972 k-points): 67 s on 4 vCPUs (Intel Xeon)."]}}